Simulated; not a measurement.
{"formula": "Li4Al3Si3O12Cl", "space_group": "P-43n", "property": "Pockels effect", "method": {"name": "r²SCAN perturbation theory for χ⁽²⁾, the Raman tensors, the Born charges and the vibrations at Γ, in a clamped cell at 0 K and at low optical frequency", "program": "The DFT code for the response and the vibrations for the crystal's structure, with our own scripts for combining those by Veithen, Gonze and Ghosez's formula", "known_error": "In our tests on ten bulk crystals with gaps over 1.5 eV in r²SCAN, a main entry was typically 16% from the measured one and 0.6 to 1.3 times it, but three or four times off against films of AlN and GaN, and other entries were rougher."}, "notes": ["r is in Voigt's notation, with x, y and z along a, b and c. Symmetry gives the entries that aren't listed, and all change sign in the inverted crystal.", "Each largest value is over all polarisations of the light and directions of the field. The field's sense, which isn't given, is the one that makes r positive, and its parts' signs follow that.", "A field E changes the refractive index n by −n³rE/2.", "A direction in square brackets is a lattice vector's.", "The remaining notes are on the crystal's structure and ground state.", "The gap in r²SCAN is typically 20 to 30% too narrow, by our tests."], "values": {"largest_r_pm_per_V": 0.14, "largest_n3r_pm_per_V": 0.51, "largest_n3r_over_the_permittivity_along_the_field_pm_per_V": 0.1, "of_the_largest_r": {"light_polarised": "along [111]", "field": "along [111]", "electrons_part_pm_per_V": 0.19, "ions_part_pm_per_V": -0.05, "clamped_permittivity_along_the_field": 5.11, "vibrations_that_give_most": [{"frequency_cm-1": 294, "part_pm_per_V": 0.15, "kinetic_energy": "75% on O and 16% on Li"}, {"frequency_cm-1": 940, "part_pm_per_V": -0.14, "kinetic_energy": "67% on O and 31% on Si"}, {"frequency_cm-1": 439, "part_pm_per_V": -0.08, "kinetic_energy": "48% on O, 22% on Al, 17% on Li and 13% on Si"}]}, "r_pm_per_V": {"r41": -0.12}, "electrons_parts_pm_per_V": {"r41": -0.16}, "ions_parts_pm_per_V": {"r41": 0.04}, "refractive_index": 1.54}, "structure": {"cell": {"a": 8.425}, "sites": [["Li", "8e", 0.1743, 0.1743, 0.1743], ["Al", "6c", 0.25, 0.5, 0], ["Si", "6d", 0.25, 0, 0.5], ["O", "24i", 0.0927, 0.3683, 0.6433], ["Cl", "2a", 0, 0, 0]], "relaxed_in": "r²SCAN", "starting_structure": "a calculated one from the Materials Project"}, "ground_state": {"method": "r²SCAN", "program": "dft", "energy_above_hull_meV_per_atom": 5, "magnetic_order": "none"}, "notes_on_the_results": {"notes": ["The electrons' response keeps r²SCAN's own gap, which is about 6.1 eV on its k-mesh, though a mesh can miss the band edges. The cell is clamped, as above its acoustic resonances, so the part that a piezoelectric strain adds is left out.", "The product n³r is largest for about the same light and field as r.", "The ratio of n³r to the clamped permittivity along the field is largest for about the same light and field as r.", "The structure was relaxed with older ones."]}, "run_times": {"this_property": ["r²SCAN DFPT Γ-point phonons, permittivity and Born charges with their ground state (46 atoms, 3×3×3 k-mesh, further k-points of its own for the field's response): 2.4 min on 16 vCPUs (Intel Xeon).", "r²SCAN DFPT Raman tensors and χ⁽²⁾ with their ground state (46 atoms, 2×2×2 k-mesh, further k-points of its own for the field's response): 3.0 min on 16 vCPUs (Intel Xeon).", "Together these used 87 vCPU-minutes."]}}